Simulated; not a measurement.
{"formula": "Ca2MgWO6", "space_group": "P2_1/c", "property": "effective masses", "method": {"name": "r²SCAN without spin–orbit coupling or phonons, as the bare bands' conductivity masses, averaged over each edge's carriers at 300 K", "program": "The DFT code and BoltzTraP2 26.3.1"}, "notes": ["A carrier's mass is the harmonic mean over directions.", "The distance to the next band is the least at one k-point, among the states within 0.1 eV of the edge.", "Spin–orbit coupling on its heavy atoms can change the masses markedly.", "Coordinates of k are in the reciprocal axes of the conventional cell.", "The remaining notes are on the crystal's structure and ground state.", "In a wide-gap oxide of Ti, V, Nb, Ta, Mo or W, the gap in r²SCAN is typically 0 to 15% below the measured edge of absorption, by our tests."], "caution": "Some of these results are doubtful; see the notes after them.", "structure": {"cell": {"a": 5.402, "b": 5.555, "c": 9.397, "beta": 124.95}, "sites": [["Ca", "4e", 0.2364, 0.0508, 0.7479], ["Mg", "2a", 0, 0, 0], ["W", "2d", 0.5, 0, 0.5], ["O", "4e", 0.1701, 0.1953, 0.4564], ["O", "4e", 0.2591, 0.7162, 0.451], ["O", "4e", 0.3481, 0.0276, 0.2595]], "relaxed_in": "r²SCAN", "starting_structure": "a measured one from the Crystallography Open Database"}, "values": {"electron_mass_mₑ": 2.0, "electron_masses_by_direction_mₑ": {"along b": 1.7, "at 23° from a": 2.1, "at 23° from the normal to the ab plane": 2.4}, "electron_density_of_states_mass_mₑ": 1.9, "effective_density_of_conduction_states_at_300_K_per_cm3": 6.8e+19, "conduction_bottom_at": "Γ", "distance_to_the_next_conduction_band_eV": 0.0, "hole_mass_mₑ": 11, "hole_masses_by_direction_mₑ": {"at 7° from the normal to the bc plane": 6.4, "at 7° from c": 16, "along b": 20}, "hole_density_of_states_mass_mₑ": 14, "effective_density_of_valence_states_at_300_K_per_cm3": 1.4e+21, "valence_top_at": "near k = (0.39, 0, −0.6)", "distance_to_the_next_valence_band_eV": 0.0}, "ground_state": {"method": "r²SCAN", "program": "dft", "energy_above_hull_meV_per_atom": 0, "magnetic_order": "none"}, "notes_on_the_results": {"notes": ["A check of the slopes at some points suggests that the interpolation makes the holes about 8% too heavy."], "on_the_method": {"known_error": "We have no test on bands as narrow as its holes', whose masses depend strongly on the functional, and whose real carriers often hop as small polarons, while in our tests the electrons' masses of 12 semiconductors were 8% off HSE06's."}}, "run_times": {"this_property": ["r²SCAN single point with band energies, 3 runs (20 atoms, 36 k-points): from 7 s (bands at 12 k-points) to 27 s (bands at 74 k-points) on 4 vCPUs, summing to 45 s.", "r²SCAN single point with band energies, 2 runs (20 atoms, 36 k-points): 4 s (bands at 255 k-points) and 5 s (bands at 303 k-points) on one H100 GPU.", "r²SCAN single point with band energies, 2 runs (20 atoms, 36 k-points, bands at 320 k-points): 20 to 39 s each on 16 vCPUs.", "BoltzTraP2, band interpolation and Boltzmann transport (20 atoms, 15 bands, 604 irreducible k-points): 38 s on 4 vCPUs (Intel Xeon).", "Together these used 21 vCPU-minutes and 9 s of an H100."]}}